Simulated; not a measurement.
{"formula": "Y2ZrFe9", "space_group": "R-3m", "property": "plasma frequency and Fermi velocity", "method": {"name": "r²SCAN", "program": "The DFT code and BoltzTraP2 26.3.1", "known_error": "In our tests on 28 metals, its plasma frequencies missed the measured ones by 13% in the median and were mostly too high, most of all in the magnets Fe and FeSn, at 1.7 and 2.6 times the measured."}, "notes": ["BoltzTraP2 interpolated the bands from 290 irreducible k-points. The sums over the Fermi surface are at 300 K, without spin–orbit coupling. The plasma frequency is Drude's, unscreened. All electrons are taken to have one mean free path λ, which isn't calculated. Correlations that make electrons heavier are left out.", "These are the figures of the magnetic order that is given, and can change much with that order.", "The remaining notes are on the crystal's structure and ground state.", "r²SCAN puts the magnetic metals Cr, Fe and Co too low in energy beside many of their compounds, so one that has been made can seem unstable, most of all where that element is among its competing phases.", "r²SCAN can give a metal moments that are too large, or that the real one lacks, and can choose the wrong order."], "structure": {"cell": {"a": 5.093, "c": 24.447}, "sites": [["Y", "6c", 0, 0, 0.1415], ["Zr", "3a", 0, 0, 0], ["Fe", "3b", 0, 0, 0.5], ["Fe", "6c", 0, 0, 0.3326], ["Fe", "18h", 0.1659, 0.8341, 0.4133]], "relaxed_in": "r²SCAN", "starting_structure": "a calculated one from the Alexandria database"}, "values": {"plasma_frequency_eV": 2.85, "rms_fermi_velocity_1e5_m_per_s": 2.75, "resistivity_times_mean_free_path_1e-16_ohm_m2": 20.5, "lowest_plasma_frequency_eV": 2.38, "highest_plasma_frequency_eV": 3.06, "resistivity_times_mean_free_path_along_best_axis_1e-16_ohm_m2": 18.3, "resistivity_times_mean_free_path_along_worst_axis_1e-16_ohm_m2": 26.8, "spin_polarisation_of_current_percent": 38}, "ground_state": {"method": "r²SCAN", "program": "dft", "energy_above_hull_meV_per_atom": 77, "magnetic_order": "ferrimagnetic"}, "notes_on_the_results": {"notes": ["The plasma frequency is 3.06 eV in the ab plane and 2.38 along c, with a root mean square of 2.85.", "The resistivity times λ is 18.3 × 10⁻¹⁶ Ω m² in the ab plane and 26.8 along c, with a harmonic mean of 20.5.", "The mean plasma frequency is 2.37 eV for the majority spin and 1.59 eV for the minority spin, which add in squares. In these sums the two spins have 0.14 and 0.48 states per eV and atom, with root-mean-square velocities of 4.77 and 1.75 × 10⁵ m/s. With one relaxation time, the current's spin polarisation is 38%, in favour of the majority spin."]}, "run_times": {"this_property": ["r²SCAN single point with band energies, 5 runs (12 atoms, 500 k-points, spin-polarised): from 17 s (bands at 58 k-points) to 38 s (bands at 320 k-points) on 16 vCPUs, summing to 2.4 min.", "BoltzTraP2, band interpolation and Boltzmann transport, 3 runs (12 atoms, 17 bands): from 5 s (132 irreducible k-points) to 8 s (290 irreducible k-points) on 4 vCPUs (Intel Xeon), summing to 20 s.", "Together these used 39 vCPU-minutes."]}}